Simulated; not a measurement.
{"material": "amorphous Mg₀.₉B₀.₁O₀.₇₆N₀.₁₉ on Ge", "family": "amorphous insulators on silicon, germanium and other cubic channels", "design": {"channel": "Ge", "host": "Mg", "guest": "B", "share": 0.1, "nitrogen": 0.2}, "what": "one periodic stack of amorphous Mg₀.₉B₀.₁O₀.₇₆N₀.₁₉ and Ge(001), with two interfaces", "formula": "Mg77B9Ge88N19O78", "method": "A stack is periodic, with two abrupt interfaces on Ge(001), and has no native oxide, interlayer, hydrogen or fixed charge. The insulator has just enough extra anions to take the electrons of the faces' cut bonds. The insulator was melted and quenched between the faces by the learned potential PET-MAD, with every mass set to 25 u, under restraints that keep the channel whole, its back bonds free of anions, the anions apart and the film unpolarised. Then r²SCAN relaxed it for up to about eight steps at one k-point, with the channel's inner planes held, and lined up the two sides by the potentials at their atoms. The insulator's edges are medians over 6 cells of the glass alone, which PET-MAD quenched and r²SCAN relaxed. They are from PBE0 with 1/ε∞ of exact exchange, in one snapshot of PET-MAD's zero-point and 300 K vibrations. The channel's edges are HSE06's at r²SCAN's lattice, with the valence edge raised as spin–orbit coupling raises r²SCAN's. The code is our DFT code, but for the channel's lattice and spin–orbit shift and the glass's ε∞, which are VASP's.", "check_against_measurements": {"summary": "This method failed its check, against internal photoemission from one group on 12 channels and photoemission from seven groups on silicon. Between channels, a change in the insulator's conduction edge over the channel's valence edge was 0.68 eV off (root mean square), where 0.5 was allowed and predicting no change gives 0.70. A change of insulator was 0.69 eV off for electrons, against 0.64, and 0.87 for holes, against 0.92. Without silica, both were about twice as far off as predicting no change. Against internal photoemission, the conduction edges of insulators other than silica lay 0.5 eV too low on silicon, on average, and 0.5 eV too high on germanium. Barriers for holes were 0.7 eV too high on average, and Al₂O₃'s and HfO₂'s on silicon 0.9 to 2.3 eV too high. Nine of the alloy channels weren't compared, SiGe among them. The channel's gap, which the barrier for electrons subtracts, is unchecked, as are the density, the permittivity and the bonds.", "properties": {}}, "caveats": ["The potential feels no long-range field, and it sets where the ions near the interface end up, and so the interface's dipole. Melting eight pairs again in r²SCAN moved their mean barriers by up to 0.7 eV, and the standard errors leave that out.", "A stack has a gap if r²SCAN gives it over 0.3 eV at its one k-point. The others are averaged in, and the mean is unsound if they are the majority.", "By our own rule, a cell is partly crystallised if its cations' strongest Bragg peak is over half a perfect crystal's. Glassy ones have 0.15 to 0.4 of it, and some lie between.", "The hybrid's gaps of these glasses can miss those of real films by about 2 eV either way. Silica's is 9.9 eV against a measured 8.9 (Afanas'ev and Stesmans, 2000)."], "this_stack": {"electron_barrier_ev": null, "hole_barrier_ev": null, "r2scan_gap_at_one_k_point_ev": 0.04}, "mean_of_all_stacks": {"electron_barrier_ev": null, "hole_barrier_ev": null, "percent_with_a_gap": 40.0}, "partly_crystallised": false, "strongest_bragg_peak_of_the_cations": 0.152, "mean_atom_of_the_channel_faces": {"bonds_to_insulator_anions": 1.75, "bonds_to_insulator_cations": 0.25, "bonds_along_the_face": 0.125, "share_with_under_four_bonds": 0.125}, "largest_force_left_ev_angstrom": 0.115, "quench_ps": 13.8, "structure_from_learned_potential": {"lattice_angstrom": [[11.361, 0.0, 0.0], [0.0, 11.361, 0.0], [0.0, 0.0, 33.979]], "sites_fractional": [["Ge", 0.0362, 0.9916, 0.4266], ["Ge", 0.2899, 0.2808, 0.4235], ["Ge", 0.9794, 0.5036, 0.4169], ["Ge", 0.2893, 0.7488, 0.4235], ["Ge", 0.4794, 0.9854, 0.4248], ["Ge", 0.8033, 0.2651, 0.4122], ["Ge", 0.514, 0.4655, 0.4189], ["Ge", 0.7508, 0.7469, 0.4131], ["Ge", 0.1342, 0.382, 0.3822], ["Ge", 0.3733, 0.125, 0.3793], ["Ge", 0.1416, 0.8618, 0.3811], ["Ge", 0.4004, 0.6177, 0.379], ["Ge", 0.6406, 0.3582, 0.3739], ["Ge", 0.9093, 0.1124, 0.3781], ["Ge", 0.6261, 0.887, 0.3789], ["Ge", 0.8742, 0.6275, 0.3708], ["Ge", 0.0136, 0.2557, 0.336], ["Ge", 0.2504, 0.9994, 0.3364], ["Ge", 0.007, 0.7546, 0.3348], ["Ge", 0.2563, 0.5045, 0.3375], ["Ge", 0.5001, 0.2439, 0.335], ["Ge", 0.7578, 0.0059, 0.3366], ["Ge", 0.5063, 0.7556, 0.3357], ["Ge", 0.7479, 0.498, 0.3327], ["Ge", 0.125, 0.125, 0.2926], ["Ge", 0.375, 0.375, 0.2926], ["Ge", 0.125, 0.625, 0.2926], ["Ge", 0.375, 0.875, 0.2926], ["Ge", 0.625, 0.125, 0.2926], ["Ge", 0.875, 0.375, 0.2926], ["Ge", 0.625, 0.625, 0.2926], ["Ge", 0.875, 0.875, 0.2926], ["Ge", 0.0, 0.0, 0.2508], ["Ge", 0.25, 0.25, 0.2508], ["Ge", 0.0, 0.5, 0.2508], ["Ge", 0.25, 0.75, 0.2508], ["Ge", 0.5, 0.0, 0.2508], ["Ge", 0.75, 0.25, 0.2508], ["Ge", 0.5, 0.5, 0.2508], ["Ge", 0.75, 0.75, 0.2508], ["Ge", 0.125, 0.375, 0.209], ["Ge", 0.375, 0.125, 0.209], ["Ge", 0.125, 0.875, 0.209], ["Ge", 0.375, 0.625, 0.209], ["Ge", 0.625, 0.375, 0.209], ["Ge", 0.875, 0.125, 0.209], ["Ge", 0.625, 0.875, 0.209], ["Ge", 0.875, 0.625, 0.209], ["Ge", 0.0, 0.25, 0.1672], ["Ge", 0.25, 0.0, 0.1672], ["Ge", 0.0, 0.75, 0.1672], ["Ge", 0.25, 0.5, 0.1672], ["Ge", 0.5, 0.25, 0.1672], ["Ge", 0.75, 0.0, 0.1672], ["Ge", 0.5, 0.75, 0.1672], ["Ge", 0.75, 0.5, 0.1672], ["Ge", 0.125, 0.125, 0.1254], ["Ge", 0.375, 0.375, 0.1254], ["Ge", 0.125, 0.625, 0.1254], ["Ge", 0.375, 0.875, 0.1254], ["Ge", 0.625, 0.125, 0.1254], ["Ge", 0.875, 0.375, 0.1254], ["Ge", 0.625, 0.625, 0.1254], ["Ge", 0.875, 0.875, 0.1254], ["Ge", 0.9956, 0.0065, 0.0819], ["Ge", 0.2473, 0.2565, 0.0825], ["Ge", 0.992, 0.5082, 0.0851], ["Ge", 0.2525, 0.7533, 0.0843], ["Ge", 0.4998, 0.0067, 0.0833], ["Ge", 0.7456, 0.2544, 0.084], ["Ge", 0.5003, 0.4981, 0.0818], ["Ge", 0.7502, 0.7567, 0.0831], ["Ge", 0.1169, 0.3882, 0.0439], ["Ge", 0.3896, 0.1487, 0.0418], ["Ge", 0.1358, 0.8889, 0.0433], ["Ge", 0.3759, 0.6287, 0.041], ["Ge", 0.6303, 0.3792, 0.0401], ["Ge", 0.8686, 0.1366, 0.0409], ["Ge", 0.6443, 0.8991, 0.0426], ["Ge", 0.8787, 0.6385, 0.0409], ["Ge", 0.96, 0.2976, 0.0029], ["Ge", 0.2827, 0.0034, 0.0039], ["Ge", 0.0493, 0.7321, 0.0049], ["Ge", 0.1965, 0.5568, 0.0069], ["Ge", 0.5248, 0.2467, 0.9917], ["Ge", 0.739, 0.0422, 0.9906], ["Ge", 0.5029, 0.7781, 0.0076], ["Ge", 0.759, 0.5075, 0.999], ["Mg", 0.3504, 0.9079, 0.858], ["Mg", 0.5147, 0.9853, 0.6951], ["O", 0.7757, 0.2126, 0.459], ["Mg", 0.8252, 0.6301, 0.6286], ["N", 0.616, 0.1301, 0.9689], ["O", 0.3054, 0.3213, 0.658], ["O", 0.4163, 0.5279, 0.9019], ["O", 0.6128, 0.4887, 0.4618], ["Mg", 0.7732, 0.9784, 0.6825], ["Mg", 0.4908, 0.4552, 0.8546], ["Mg", 0.9395, 0.1912, 0.6689], ["O", 0.1322, 0.819, 0.6934], ["O", 0.6857, 0.9913, 0.7356], ["O", 0.4344, 0.2683, 0.7582], ["N", 0.2633, 0.6857, 0.7558], ["Mg", 0.766, 0.3006, 0.8609], ["O", 0.6573, 0.6935, 0.7088], ["O", 0.1995, 0.5173, 0.9568], ["O", 0.0388, 0.083, 0.6372], ["Mg", 0.5872, 0.2782, 0.7881], ["Mg", 0.3171, 0.2369, 0.8508], ["N", 0.1495, 0.9797, 0.7622], ["Mg", 0.69, 0.815, 0.5079], ["Mg", 0.8427, 0.2414, 0.7742], ["O", 0.7369, 0.9806, 0.5107], ["O", 0.245, 0.8073, 0.6072], ["O", 0.0431, 0.0286, 0.9184], ["O", 0.2532, 0.6909, 0.4707], ["Mg", 0.6139, 0.0974, 0.6278], ["O", 0.8366, 0.1199, 0.5504], ["O", 0.1881, 0.239, 0.8067], ["B", 0.5622, 0.5432, 0.4953], ["O", 0.2717, 0.2107, 0.4693], ["O", 0.8934, 0.8586, 0.6879], ["O", 0.7756, 0.9411, 0.5791], ["B", 0.8343, 0.4556, 0.5595], ["O", 0.2296, 0.4686, 0.7339], ["O", 0.2957, 0.9184, 0.5189], ["O", 0.5072, 0.9808, 0.8915], ["Mg", 0.9239, 0.8037, 0.5655], ["Mg", 0.9284, 0.4808, 0.7901], ["O", 0.8723, 0.3961, 0.4328], ["Mg", 0.5814, 0.7667, 0.6627], ["Mg", 0.339, 0.4874, 0.4928], ["O", 0.4653, 0.6115, 0.4919], ["Mg", 0.134, 0.8658, 0.5239], ["N", 0.9664, 0.8064, 0.8658], ["B", 0.6625, 0.0897, 0.7588], ["Mg", 0.5854, 0.8975, 0.7774], ["Mg", 0.4464, 0.2429, 0.4927], ["Mg", 0.668, 0.1195, 0.4879], ["Mg", 0.0926, 0.6241, 0.9271], ["Mg", 0.186, 0.0576, 0.8146], ["N", 0.6602, 0.592, 0.9681], ["Mg", 0.7061, 0.5332, 0.7988], ["Mg", 0.8544, 0.7714, 0.8188], ["O", 0.0716, 0.7126, 0.538], ["Mg", 0.5528, 0.4843, 0.9349], ["Mg", 0.8883, 0.0605, 0.6043], ["N", 0.1656, 0.9243, 0.853], ["O", 0.9954, 0.5869, 0.4599], ["O", 0.4981, 0.0042, 0.5935], ["O", 0.6997, 0.8567, 0.8222], ["O", 0.2782, 0.0882, 0.6181], ["N", 0.205, 0.3085, 0.8912], ["O", 0.4419, 0.9557, 0.7464], ["Mg", 0.2546, 0.2962, 0.5332], ["O", 0.9457, 0.8125, 0.7697], ["Mg", 0.1262, 0.6892, 0.5944], ["N", 0.4673, 0.3317, 0.9519], ["O", 0.4012, 0.3795, 0.5316], ["Mg", 0.3341, 0.6773, 0.8861], ["O", 0.5767, 0.5841, 0.8305], ["Mg", 0.6784, 0.6171, 0.5683], ["O", 0.8835, 0.0967, 0.8027], ["O", 0.1727, 0.6227, 0.8774], ["O", 0.5845, 0.5362, 0.7475], ["O", 0.6108, 0.2625, 0.5105], ["Mg", 0.9558, 0.9926, 0.7637], ["Mg", 0.0759, 0.2419, 0.733], ["O", 0.6296, 0.9294, 0.655], ["N", 0.1084, 0.1972, 0.5408], ["Mg", 0.2328, 0.08, 0.5035], ["O", 0.0548, 0.3232, 0.6781], ["Mg", 0.5765, 0.2643, 0.907], ["O", 0.1746, 0.4499, 0.5107], ["O", 0.3967, 0.8931, 0.9937], ["O", 0.7945, 0.7137, 0.5405], ["Mg", 0.3997, 0.7776, 0.5012], ["N", 0.4005, 0.3819, 0.4438], ["Mg", 0.4483, 0.9899, 0.536], ["B", 0.1973, 0.0572, 0.7374], ["N", 0.5996, 0.0846, 0.7952], ["Mg", 0.3519, 0.9323, 0.6176], ["Mg", 0.6552, 0.0264, 0.9164], ["Mg", 0.1929, 0.4422, 0.6684], ["O", 0.3486, 0.4743, 0.8169], ["O", 0.4136, 0.8211, 0.675], ["O", 0.7584, 0.3813, 0.6816], ["Mg", 0.7317, 0.3251, 0.6231], ["Mg", 0.4339, 0.9082, 0.9366], ["Mg", 0.8598, 0.6182, 0.4968], ["Mg", 0.3121, 0.4069, 0.9286], ["N", 0.2364, 0.148, 0.7163], ["O", 0.6572, 0.7063, 0.6159], ["O", 0.6891, 0.1428, 0.8752], ["O", 0.9449, 0.5494, 0.9095], ["Mg", 0.0029, 0.6093, 0.8578], ["O", 0.9633, 0.721, 0.613], ["O", 0.1614, 0.6024, 0.6499], ["Mg", 0.0349, 0.9608, 0.6817], ["O", 0.8381, 0.5991, 0.8349], ["Mg", 0.8516, 0.7277, 0.7264], ["Mg", 0.9278, 0.4301, 0.6989], ["N", 0.7501, 0.7218, 0.462], ["O", 0.5542, 0.7779, 0.9562], ["Mg", 0.7359, 0.3642, 0.4893], ["N", 0.8628, 0.4017, 0.9784], ["Mg", 0.6808, 0.2289, 0.6909], ["Mg", 0.3951, 0.2445, 0.6993], ["B", 0.7802, 0.0144, 0.5463], ["Mg", 0.7259, 0.5263, 0.7105], ["B", 0.5842, 0.6529, 0.7392], ["O", 0.3994, 0.8549, 0.4427], ["Mg", 0.2568, 0.7463, 0.66], ["O", 0.6983, 0.2009, 0.7458], ["N", 0.7852, 0.4771, 0.5944], ["B", 0.638, 0.692, 0.9433], ["O", 0.2591, 0.043, 0.9543], ["Mg", 0.6185, 0.868, 0.5907], ["N", 0.807, 0.9911, 0.9458], ["O", 0.5279, 0.1506, 0.6799], ["Mg", 0.9602, 0.3869, 0.9252], ["O", 0.3117, 0.8264, 0.912], ["Mg", 0.5548, 0.3564, 0.554], ["Mg", 0.4265, 0.6332, 0.8015], ["Mg", 0.4138, 0.1736, 0.5948], ["O", 0.358, 0.0714, 0.8293], ["O", 0.6749, 0.7017, 0.9052], ["Mg", 0.9347, 0.885, 0.9223], ["B", 0.2449, 0.5772, 0.7443], ["Mg", 0.3772, 0.8075, 0.7328], ["O", 0.0527, 0.4615, 0.8285], ["Mg", 0.1334, 0.0697, 0.5868], ["O", 0.5186, 0.733, 0.7602], ["Mg", 0.1166, 0.8046, 0.7516], ["Mg", 0.1533, 0.1689, 0.9285], ["O", 0.0226, 0.9547, 0.5601], ["Mg", 0.017, 0.7109, 0.6667], ["Mg", 0.5231, 0.1007, 0.8492], ["N", 0.8742, 0.4396, 0.5228], ["O", 0.5386, 0.834, 0.5348], ["Mg", 0.2978, 0.3582, 0.7771], ["O", 0.5745, 0.2612, 0.6021], ["O", 0.9558, 0.3512, 0.7522], ["O", 0.0201, 0.2419, 0.958], ["N", 0.0667, 0.9956, 0.4762], ["Mg", 0.7772, 0.5623, 0.8896], ["Mg", 0.4156, 0.0996, 0.7739], ["O", 0.5141, 0.0588, 0.4693], ["O", 0.4896, 0.2761, 0.8537], ["O", 0.3716, 0.148, 0.5376], ["Mg", 0.0331, 0.3541, 0.5225], ["O", 0.9215, 0.2716, 0.8833], ["O", 0.6155, 0.5123, 0.5298], ["B", 0.0654, 0.8654, 0.8562], ["Mg", 0.9121, 0.1345, 0.9214], ["Mg", 0.2105, 0.4767, 0.8519], ["Mg", 0.1213, 0.6074, 0.4969], ["Mg", 0.174, 0.9194, 0.9185], ["Mg", 0.5946, 0.7439, 0.8532], ["O", 0.9668, 0.1012, 0.7178], ["O", 0.8228, 0.5738, 0.7566], ["N", 0.7819, 0.1462, 0.6468], ["O", 0.7403, 0.3561, 0.8066], ["O", 0.6687, 0.413, 0.8948], ["Mg", 0.984, 0.0856, 0.5214], ["O", 0.0476, 0.7762, 0.9536], ["Mg", 0.7481, 0.0311, 0.8288], ["O", 0.4227, 0.7605, 0.8419], ["Mg", 0.1947, 0.1888, 0.6563], ["Mg", 0.0642, 0.2966, 0.8484], ["O", 0.889, 0.5977, 0.6828]]}, "structure_after_r2scan": {"lattice_angstrom": [[11.361, 0.0, 0.0], [0.0, 11.361, 0.0], [0.0, 0.0, 33.979]], "sites_fractional": [["Ge", 0.0136, 0.9971, 0.4199], ["Ge", 0.2719, 0.268, 0.4211], ["Ge", 0.9678, 0.4988, 0.4154], ["Ge", 0.2719, 0.7446, 0.4203], ["Ge", 0.4634, 0.9788, 0.4229], ["Ge", 0.786, 0.2626, 0.4114], ["Ge", 0.4936, 0.4576, 0.417], ["Ge", 0.7391, 0.7413, 0.4127], ["Ge", 0.1255, 0.3805, 0.3812], ["Ge", 0.3644, 0.1199, 0.3772], ["Ge", 0.1306, 0.8632, 0.3789], ["Ge", 0.3901, 0.6159, 0.378], ["Ge", 0.6303, 0.3605, 0.3731], ["Ge", 0.8905, 0.1161, 0.3742], ["Ge", 0.6184, 0.8849, 0.3787], ["Ge", 0.8673, 0.6269, 0.37], ["Ge", 0.0079, 0.2546, 0.3352], ["Ge", 0.2452, 0.9952, 0.3348], ["Ge", 0.0019, 0.7509, 0.3338], ["Ge", 0.2517, 0.5005, 0.3365], ["Ge", 0.4957, 0.2407, 0.3344], ["Ge", 0.7493, 0.0009, 0.3351], ["Ge", 0.5019, 0.7517, 0.3355], ["Ge", 0.7438, 0.4957, 0.3323], ["Ge", 0.125, 0.125, 0.2926], ["Ge", 0.375, 0.375, 0.2926], ["Ge", 0.125, 0.625, 0.2926], ["Ge", 0.375, 0.875, 0.2926], ["Ge", 0.625, 0.125, 0.2926], ["Ge", 0.875, 0.375, 0.2926], ["Ge", 0.625, 0.625, 0.2926], ["Ge", 0.875, 0.875, 0.2926], ["Ge", 0.0, 0.0, 0.2508], ["Ge", 0.25, 0.25, 0.2508], ["Ge", 0.0, 0.5, 0.2508], ["Ge", 0.25, 0.75, 0.2508], ["Ge", 0.5, 0.0, 0.2508], ["Ge", 0.75, 0.25, 0.2508], ["Ge", 0.5, 0.5, 0.2508], ["Ge", 0.75, 0.75, 0.2508], ["Ge", 0.125, 0.375, 0.209], ["Ge", 0.375, 0.125, 0.209], ["Ge", 0.125, 0.875, 0.209], ["Ge", 0.375, 0.625, 0.209], ["Ge", 0.625, 0.375, 0.209], ["Ge", 0.875, 0.125, 0.209], ["Ge", 0.625, 0.875, 0.209], ["Ge", 0.875, 0.625, 0.209], ["Ge", 0.0, 0.25, 0.1672], ["Ge", 0.25, 0.0, 0.1672], ["Ge", 0.0, 0.75, 0.1672], ["Ge", 0.25, 0.5, 0.1672], ["Ge", 0.5, 0.25, 0.1672], ["Ge", 0.75, 0.0, 0.1672], ["Ge", 0.5, 0.75, 0.1672], ["Ge", 0.75, 0.5, 0.1672], ["Ge", 0.125, 0.125, 0.1254], ["Ge", 0.375, 0.375, 0.1254], ["Ge", 0.125, 0.625, 0.1254], ["Ge", 0.375, 0.875, 0.1254], ["Ge", 0.625, 0.125, 0.1254], ["Ge", 0.875, 0.375, 0.1254], ["Ge", 0.625, 0.625, 0.1254], ["Ge", 0.875, 0.875, 0.1254], ["Ge", 0.9941, 0.0054, 0.0822], ["Ge", 0.2453, 0.2557, 0.0829], ["Ge", 0.9906, 0.5061, 0.0846], ["Ge", 0.2509, 0.7523, 0.0841], ["Ge", 0.4982, 0.0056, 0.0837], ["Ge", 0.7436, 0.253, 0.0837], ["Ge", 0.4975, 0.498, 0.0821], ["Ge", 0.7494, 0.7554, 0.0834], ["Ge", 0.1112, 0.3803, 0.0429], ["Ge", 0.3803, 0.1397, 0.0418], ["Ge", 0.1268, 0.8811, 0.0429], ["Ge", 0.367, 0.6207, 0.0401], ["Ge", 0.6187, 0.3711, 0.0398], ["Ge", 0.8598, 0.1267, 0.0404], ["Ge", 0.6365, 0.8923, 0.0425], ["Ge", 0.8691, 0.6307, 0.0402], ["Ge", 0.9503, 0.2879, 0.0032], ["Ge", 0.2728, 0.993, 0.0038], ["Ge", 0.0391, 0.7231, 0.0049], ["Ge", 0.186, 0.5497, 0.0059], ["Ge", 0.5095, 0.2358, 0.9915], ["Ge", 0.7237, 0.0296, 0.9905], ["Ge", 0.4919, 0.772, 0.0092], ["Ge", 0.7476, 0.4982, 0.9986], ["Mg", 0.3169, 0.8832, 0.8586], ["Mg", 0.4791, 0.9644, 0.6957], ["O", 0.7429, 0.2147, 0.4573], ["Mg", 0.7858, 0.6063, 0.6277], ["N", 0.6028, 0.1207, 0.9697], ["O", 0.2605, 0.2992, 0.6577], ["O", 0.3911, 0.507, 0.901], ["O", 0.5873, 0.4768, 0.4608], ["Mg", 0.7321, 0.9583, 0.6819], ["Mg", 0.4577, 0.4331, 0.8529], ["Mg", 0.8908, 0.1775, 0.6687], ["O", 0.0921, 0.8046, 0.6896], ["O", 0.6387, 0.9668, 0.7336], ["O", 0.391, 0.2407, 0.7583], ["N", 0.2174, 0.6643, 0.7526], ["Mg", 0.7361, 0.276, 0.8602], ["O", 0.6152, 0.6726, 0.7075], ["O", 0.1825, 0.5077, 0.9561], ["O", 0.9913, 0.0732, 0.6347], ["Mg", 0.545, 0.2501, 0.7894], ["Mg", 0.283, 0.2125, 0.8507], ["N", 0.1059, 0.9573, 0.7623], ["Mg", 0.6607, 0.7986, 0.5057], ["Mg", 0.7999, 0.216, 0.7739], ["O", 0.7179, 0.9608, 0.5058], ["O", 0.2011, 0.7862, 0.6021], ["O", 0.0204, 0.0096, 0.9189], ["O", 0.232, 0.678, 0.4653], ["Mg", 0.5667, 0.0803, 0.628], ["O", 0.8048, 0.1013, 0.5474], ["O", 0.1534, 0.2115, 0.8078], ["B", 0.5325, 0.5293, 0.4939], ["O", 0.2515, 0.1936, 0.4661], ["O", 0.8525, 0.8372, 0.6854], ["O", 0.7413, 0.9224, 0.5756], ["B", 0.8007, 0.4373, 0.5584], ["O", 0.1868, 0.4442, 0.7333], ["O", 0.2671, 0.8969, 0.5176], ["O", 0.482, 0.9587, 0.8925], ["Mg", 0.8952, 0.7859, 0.563], ["Mg", 0.8942, 0.4564, 0.7909], ["O", 0.8724, 0.3822, 0.43], ["Mg", 0.5411, 0.745, 0.6608], ["Mg", 0.3104, 0.4722, 0.4886], ["O", 0.4366, 0.5978, 0.4895], ["Mg", 0.1384, 0.8346, 0.5489], ["N", 0.9319, 0.7838, 0.865], ["B", 0.62, 0.064, 0.7581], ["Mg", 0.5424, 0.8715, 0.7768], ["Mg", 0.42, 0.2202, 0.4922], ["Mg", 0.6493, 0.1087, 0.4878], ["Mg", 0.0644, 0.6055, 0.9268], ["Mg", 0.149, 0.0299, 0.8155], ["N", 0.6504, 0.5694, 0.9639], ["Mg", 0.6706, 0.5049, 0.7969], ["Mg", 0.8199, 0.7475, 0.8179], ["O", 0.0481, 0.6898, 0.5396], ["Mg", 0.5308, 0.4655, 0.9334], ["Mg", 0.8379, 0.0504, 0.6037], ["N", 0.1353, 0.897, 0.8545], ["O", 0.9698, 0.5831, 0.4584], ["O", 0.4551, 0.9852, 0.5935], ["O", 0.6633, 0.8294, 0.8198], ["O", 0.2317, 0.0685, 0.616], ["N", 0.176, 0.2917, 0.8912], ["O", 0.3978, 0.9324, 0.7449], ["Mg", 0.2214, 0.2793, 0.5274], ["O", 0.9041, 0.7864, 0.7671], ["Mg", 0.0813, 0.6466, 0.5953], ["N", 0.4444, 0.3144, 0.9515], ["O", 0.368, 0.3627, 0.5273], ["Mg", 0.3039, 0.6537, 0.8863], ["O", 0.5425, 0.5602, 0.8278], ["Mg", 0.648, 0.6025, 0.5659], ["O", 0.8406, 0.07, 0.8012], ["O", 0.1428, 0.6012, 0.8768], ["O", 0.542, 0.5145, 0.7457], ["O", 0.5807, 0.2442, 0.5123], ["Mg", 0.9142, 0.9688, 0.7626], ["Mg", 0.0311, 0.2166, 0.7317], ["O", 0.5888, 0.9082, 0.6533], ["N", 0.0721, 0.188, 0.5367], ["Mg", 0.1991, 0.0564, 0.4999], ["O", 0.0075, 0.3067, 0.6787], ["Mg", 0.5456, 0.2453, 0.9051], ["O", 0.1441, 0.4375, 0.5035], ["O", 0.3884, 0.8855, 0.993], ["O", 0.7652, 0.6972, 0.5376], ["Mg", 0.3745, 0.7643, 0.4984], ["N", 0.3802, 0.3711, 0.4401], ["Mg", 0.4134, 0.9725, 0.537], ["B", 0.1529, 0.0337, 0.7369], ["N", 0.5589, 0.0564, 0.7948], ["Mg", 0.3105, 0.9138, 0.6194], ["Mg", 0.6287, 0.011, 0.9173], ["Mg", 0.1477, 0.4199, 0.6694], ["O", 0.3132, 0.4517, 0.816], ["O", 0.3693, 0.7992, 0.6711], ["O", 0.7141, 0.3602, 0.6808], ["Mg", 0.6864, 0.3073, 0.623], ["Mg", 0.4148, 0.8761, 0.9357], ["Mg", 0.832, 0.6001, 0.4952], ["Mg", 0.2875, 0.3884, 0.9285], ["N", 0.1872, 0.1228, 0.7141], ["O", 0.6199, 0.6873, 0.6138], ["O", 0.6551, 0.1217, 0.8742], ["O", 0.917, 0.5294, 0.9087], ["Mg", 0.9736, 0.5883, 0.8568], ["O", 0.9226, 0.6974, 0.6107], ["O", 0.1223, 0.5793, 0.648], ["Mg", 0.9911, 0.9469, 0.6799], ["O", 0.8076, 0.5728, 0.8325], ["Mg", 0.8077, 0.7032, 0.7249], ["Mg", 0.8832, 0.4155, 0.7034], ["N", 0.7146, 0.6975, 0.4596], ["O", 0.5406, 0.7597, 0.9575], ["Mg", 0.6959, 0.3543, 0.4919], ["N", 0.8528, 0.3921, 0.9793], ["Mg", 0.6332, 0.2096, 0.691], ["Mg", 0.3477, 0.2189, 0.6996], ["B", 0.752, 0.9939, 0.5427], ["Mg", 0.6787, 0.5042, 0.7084], ["B", 0.5408, 0.6312, 0.7377], ["O", 0.3816, 0.8492, 0.44], ["Mg", 0.2126, 0.7249, 0.657], ["O", 0.6549, 0.1755, 0.7453], ["N", 0.7463, 0.4561, 0.5926], ["B", 0.6184, 0.6723, 0.942], ["O", 0.2372, 0.0269, 0.9547], ["Mg", 0.5843, 0.8529, 0.5908], ["N", 0.7834, 0.9737, 0.9449], ["O", 0.4815, 0.1284, 0.6791], ["Mg", 0.9368, 0.3666, 0.924], ["O", 0.2856, 0.8013, 0.9135], ["Mg", 0.5151, 0.3406, 0.5542], ["Mg", 0.39, 0.6094, 0.8005], ["Mg", 0.3684, 0.1559, 0.5939], ["O", 0.3227, 0.0459, 0.8305], ["O", 0.6424, 0.6799, 0.9026], ["Mg", 0.9095, 0.8666, 0.9216], ["B", 0.2008, 0.5539, 0.7431], ["Mg", 0.3327, 0.7856, 0.7301], ["O", 0.0223, 0.4384, 0.828], ["Mg", 0.0868, 0.0706, 0.5846], ["O", 0.4735, 0.7107, 0.7581], ["Mg", 0.075, 0.7835, 0.7489], ["Mg", 0.1307, 0.1496, 0.9289], ["O", 0.9979, 0.9385, 0.5574], ["Mg", 0.9684, 0.7009, 0.6654], ["Mg", 0.4885, 0.0757, 0.8496], ["N", 0.8415, 0.4269, 0.5213], ["O", 0.5102, 0.8218, 0.5325], ["Mg", 0.2565, 0.3343, 0.7774], ["O", 0.5279, 0.2442, 0.6018], ["O", 0.9168, 0.324, 0.754], ["O", 0.9986, 0.2256, 0.9576], ["N", 0.0377, 0.0148, 0.4686], ["Mg", 0.7489, 0.5396, 0.889], ["Mg", 0.3761, 0.0726, 0.7749], ["O", 0.495, 0.053, 0.4669], ["O", 0.4552, 0.2529, 0.8525], ["O", 0.3353, 0.1295, 0.5356], ["Mg", 0.0001, 0.3437, 0.516], ["O", 0.8919, 0.2494, 0.8832], ["O", 0.5815, 0.4949, 0.5285], ["B", 0.034, 0.8398, 0.8569], ["Mg", 0.89, 0.1151, 0.9223], ["Mg", 0.1788, 0.4536, 0.8525], ["Mg", 0.0984, 0.6031, 0.4944], ["Mg", 0.1483, 0.8963, 0.921], ["Mg", 0.5611, 0.7178, 0.8516], ["O", 0.9191, 0.0777, 0.7157], ["O", 0.7867, 0.5373, 0.7531], ["N", 0.734, 0.1284, 0.6458], ["O", 0.6997, 0.329, 0.8064], ["O", 0.641, 0.3908, 0.8933], ["Mg", 0.9536, 0.0676, 0.5184], ["O", 0.0282, 0.7616, 0.953], ["Mg", 0.709, 0.0037, 0.8282], ["O", 0.3894, 0.7374, 0.8411], ["Mg", 0.1489, 0.1683, 0.6557], ["Mg", 0.0334, 0.2738, 0.848], ["O", 0.8478, 0.5795, 0.6812]]}, "definitions": "The barrier for holes is the channel's valence edge less the insulator's, and that for electrons is the insulator's conduction edge less the channel's. By our own rule, the glass's valence edge passes over one filled level for every 20 anions, which in oxides usually puts it 0.2 to 0.7 eV under the highest, and with nitrogen can put it further. Its conduction edge passes over up to as many empty levels that are spread over fewer than ten atoms.", "notes_on_the_results": {"why_null": "Most of this design's stacks have no gap, so charge can cross their interfaces and pin the line-up. The mean barriers are left null, as are those of each stack with no gap."}, "run_times": ["r²SCAN and HSE06 on the channel's crystal in our DFT code (8 atoms): 44 s on 16 vCPUs (Intel Xeon).", "melt, quench and vibrations of the glass with PET-MAD, 6 runs (135 atoms): 2,347 to 3,292 s each on 4 vCPUs (AMD EPYC, Intel Xeon).", "r²SCAN relaxation of the glass in our DFT code, 6 runs (135 atoms): 125 to 458 s each on 16 vCPUs (AMD EPYC, Intel Xeon).", "levels of the glass in our DFT code, once with HSE06 and twice with dielectric-dependent PBE0, 6 runs (135 atoms): 341 to 858 s each on 16 vCPUs (AMD EPYC, Intel Xeon).", "melt and quench of the insulator on the channel with PET-MAD, 10 runs (271 atoms): 1,318 to 2,472 s each on 16 vCPUs (AMD EPYC).", "r²SCAN relaxation of the stack in our DFT code, 10 runs (271 atoms): 247 to 940 s each on 16 vCPUs (AMD EPYC, Intel Xeon)."]}